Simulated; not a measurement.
{"formula": "MnWO4", "space_group": "I-4m2", "property": "Bader charges", "method": {"name": "r²SCAN+U (U = 1.7 eV on Mn and 3 eV on W), with Bader's analysis of the density", "program": "our DFT code", "known_error": "In our tests on over 100 crystals, our DFT code's and VASP's mean charges of an element differed by 0.01 e in the median, and by about 0.3 e at most, in perchlorates, where our DFT code's match a calculation with all the electrons."}, "notes": ["A Bader charge is not an oxidation state: in a salt it's usually smaller, and in an alloy it also counts how the atoms share the space.", "Our own script averages the atoms' charges, and gives any maximum of the density on a bond between two like atoms of a non-metal or metalloid to those atoms.", "Electrons between the atoms, as in an electride, count as an atom's unless the density has a maximum there.", "The values leave out spin–orbit coupling.", "The remaining notes are on the crystal's structure and ground state.", "r²SCAN+U can choose the wrong magnetic order, or give one to a crystal that really has none."], "caution": "The crystal's structure or ground state is in some doubt; see the notes after the results.", "structure": {"cell": {"a": 3.816, "c": 11.004}, "sites": [["Mn", "2a", 0, 0, 0], ["W", "2c", 0, 0.5, 0.25], ["O", "4e", 0, 0, 0.2393], ["O", "4f", 0, 0.5, 0.0778]], "relaxed_in": "r²SCAN+U (U = 1.7 eV on Mn and 3 eV on W)", "starting_structure": "a calculated one from the Alexandria database"}, "values": {"mean_charges_e": {"Mn": 1.58, "W": 3.27, "O": -1.21}, "mean_basin_volumes_Å3": {"Mn": 12.0, "W": 8.5, "O": 14.9}}, "ground_state": {"method": "r²SCAN+U", "program": "our DFT code", "energy_above_hull_meV_per_atom": 123, "magnetic_order": "antiferromagnetic"}, "notes_on_the_results": {"notes": ["The remaining notes are on the crystal's structure and ground state.", "The crystal lies 123 meV per atom above another structure of this formula, a measured one (COD 9013908) in space group P2/c.", "The crystal comes out as a metal with its U, which suits insulators: a U favours moments, and an order of charges or orbitals that would open a gap can be missed."]}, "run_times": {"this_property": ["Our DFT code, r²SCAN+U single point with Bader charges (12 atoms, 600 k-points, spin-polarised): 58 s on 16 vCPUs (Intel Xeon)."]}}